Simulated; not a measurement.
{"formula": "Pt5AuZn6", "space_group": "Cmmm", "property": "Bader charges", "method": {"name": "r²SCAN, with Bader's analysis of the density", "program": "our DFT code", "known_error": "In our tests on over 100 crystals, our DFT code's and VASP's mean charges of an element differed by 0.01 e in the median, and by about 0.3 e at most, in perchlorates, where our DFT code's match a calculation with all the electrons."}, "notes": ["A Bader charge is not an oxidation state: in a salt it's usually smaller, and in an alloy it also counts how the atoms share the space.", "Our own script averages the atoms' charges, and gives any maximum of the density on a bond between two like atoms of a non-metal or metalloid to those atoms.", "Electrons between the atoms, as in an electride, count as an atom's unless the density has a maximum there.", "The values leave out spin–orbit coupling."], "structure": {"cell": {"a": 4.02, "b": 12.056, "c": 7.118}, "sites": [["Pt", "2a", 0, 0, 0], ["Pt", "4i", 0, 0.334, 0], ["Pt", "4j", 0, 0.3338, 0.5], ["Au", "2d", 0, 0, 0.5], ["Zn", "4l", 0, 0.5, 0.2432], ["Zn", "8n", 0, 0.1695, 0.246]], "relaxed_in": "r²SCAN", "starting_structure": "a calculated one from the Alexandria database"}, "values": {"mean_charges_e": {"Pt": -0.69, "Au": -0.5, "Zn": 0.65}, "mean_basin_volumes_Å3": {"Pt": 18.4, "Au": 18.4, "Zn": 10.3}}, "ground_state": {"method": "r²SCAN", "program": "our DFT code", "energy_above_hull_meV_per_atom": 1, "magnetic_order": "none"}, "run_times": {"this_property": ["Our DFT code, r²SCAN single point with Bader charges (12 atoms, 480 k-points): 49 s on 4 vCPUs (AMD EPYC)."]}}